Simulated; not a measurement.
{"formula": "Ba3MgMo2O9", "space_group": "C2", "property": "magnetic ordering temperature, exchange couplings and magnons", "method": {"name": "r²SCAN+U (U = 2.7 eV on Mo) fit to collinear orders' energies, with a classical Monte Carlo", "program": "The DFT code and UppASD 6.0.2", "known_error": "On oxides and fluorides with a U it was mostly too low, and came within a quarter of the measured ordering temperature for 7 of 9 in our first test but only 1 of 11 in a second, where it gave 0.1 to 2 times the measured one, and it was far too high for a ferromagnetic iodide."}, "notes": ["These values belong to the calculated collinear order, which may well not be the real one, and another order would have others.", "The couplings are from the energies of collinear orders, with the relaxed crystal held. 22 runs were made, in cells of up to 60 atoms. The k-meshes have 24 to 48 points.", "The Curie–Weiss temperature is much rougher than an ordering temperature, and can have the wrong sign where couplings compete.", "A coupling's neighbours are the number of such pairs that an atom of its first site has, on average.", "With the same couplings, quantum spins S would have mean-field and Curie–Weiss temperatures (S + 1)/S times as large as these classical ones.", "With a U the couplings and magnons may still be too strong. Classical spins order too low, which can hide that in the temperature.", "The remaining notes are on the crystal's structure and ground state.", "The gap in r²SCAN+U may be too narrow, but a U on Mo or W can also open a gap in a crystal that is really a metal.", "r²SCAN+U can choose the wrong magnetic order, or give one to a crystal that really has none.", "A U can give moments to a compound with one d electron that really has none, as it does the metal SrVO₃, and VO₂, whose ions really pair.", "With a U, an order of the d orbitals can distort a crystal far more than it really does."], "caution": "Some of these results are doubtful; see the notes after them.", "structure": {"cell": {"a": 10.031, "b": 5.716, "c": 7.052, "beta": 90.93}, "sites": [["Ba", "2a", 0, 0, 0], ["Ba", "4c", 0.1665, 0.4946, 0.3361], ["Mg", "2b", 0, 0.9993, 0.5], ["Mo", "4c", 0.1658, 0.4945, 0.8248], ["O", "2a", 0, 0.4987, 0], ["O", "4c", 0.0862, 0.2519, 0.6735], ["O", "4c", 0.0877, 0.736, 0.681], ["O", "4c", 0.1726, 0.9913, 0.3285], ["O", "4c", 0.247, 0.2735, 0.0012]], "relaxed_in": "r²SCAN+U (U = 2.7 eV on Mo)", "starting_structure": "a calculated one from the Alexandria database"}, "values": {"neel_temperature_K": null, "mean_field_temperature_K": null, "curie_weiss_temperature_K": 17, "model_keeps_the_order": null, "magnon_bandwidth_meV": null, "mean_spins_with_what_they_induce_μB": {"Mo": 1.0}, "chief_couplings": [{"pair": "Mo–Mo", "distance_Å": 4.12, "neighbours": 2, "spins": "parallel", "J_meV": 4.53}, {"pair": "Mo–Mo", "distance_Å": 4.18, "neighbours": 1, "spins": "opposed", "J_meV": 7.09}, {"pair": "Mo–Mo", "distance_Å": 5.68, "neighbours": 2, "spins": "parallel", "J_meV": 1.35}, {"pair": "Mo–Mo", "distance_Å": 5.77, "neighbours": 2, "spins": "opposed", "J_meV": -7.26}]}, "ground_state": {"method": "r²SCAN+U", "program": "dft", "energy_above_hull_meV_per_atom": 12, "magnetic_order": "antiferromagnetic"}, "notes_on_the_results": {"notes": ["Some of its fitted couplings may be false, so none of these values can be relied on.", "They are fitted to E = −Σ J e·e over pairs of unit vectors, so a positive J favours parallel spins. There are 7 couplings, out to 5.8 Å, which take in those of longer bonds. Of the couplings, 3 are too small to tell from none, and taken as none. The fit misses the energies by 0.26 meV per spin, where those energies span 27 meV per spin.", "All of one atom's couplings add up to: Mo +19.2 meV. In such a sum each counts as positive where it favours this order. In the model, parallel spins lie 7.4 meV per spin above this order, with the structure held.", "Cooled in UppASD, the model ends in a spiral or canted state, 0.34 meV per spin below this order. That gain is 3.4% of the cooled state's energy. In that state the Mo–Mo pairs at 4.12 Å that are parallel in this order have a mean cosine of +0.63, and the Mo–Mo pairs at 4.18 Å that are opposed in this order have a mean cosine of −0.16. The gain is under twice what the fit misses its own energies by, so it doesn't show which state is really lower.", "In a classical Monte Carlo (UppASD) the cooled state orders at 35 K, against 77 K in mean field. Since that state isn't the collinear order that was calculated, neither of its temperatures is given as a value.", "The fit has strong couplings of opposite signs at about 5.7 Å. They may stand in for a longer bond that it lacks, in which case its ordering temperature and magnons may be far off.", "The remaining notes are on the crystal's structure and ground state.", "The crystal's relaxation began in space group P-3m1 with 15 atoms in the primitive cell, and didn't keep that symmetry."]}, "run_times": {"this_property": ["r²SCAN+U single point, 22 runs (spin-polarised): from 18 s (30 atoms, 48 k-points) to 1.8 min (60 atoms, 24 k-points) on 16 vCPUs, summing to 21 min.", "UppASD, classical Heisenberg Monte Carlo temperature scan with the model's ground state (4 spins and 14 couplings per cell, supercells of some thousands of spins): 22 s on 16 vCPUs (Intel Xeon).", "Together these used 5.7 vCPU-hours."]}}